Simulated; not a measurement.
{"formula": "NbNi5Zn4", "space_group": "P4/mmm", "property": "optical response and colour of a metal", "method": {"name": "r²SCAN", "program": "dft", "known_error": "In our tests on 21 metals, its reflectance near 633 nm missed the measured one by 4 percentage points in the median, but by 19 to 28 in copper, TiN and AuAl₂, and in an earlier test by 38 in VN."}, "notes": ["The spectrum is that of independent particles, without local fields or spin–orbit coupling. The free electrons' damping isn't calculated, but taken as 0.1 eV. The transitions between bands are smeared by 0.1 eV, and their lifetimes, which would smooth peaks and dips, are left out.", "A reflectance is a flat surface's at normal incidence, and the colour is that of its mirror reflection in daylight. They and ε are means over polarisations. The film is free-standing and has that mean ε, and the sunlight is AM1.5G. The sphere is far smaller than the wavelength, and a value for a range is a mean over photon energy.", "The lowest plasmon is taken as the first energy at which ε₁ rises through zero with an ε₂ under 2, or under 5 if that zero is sharp. The strongest peak of energy loss can lie far higher. Over 8 eV ε₁ often grazes zero, so the plasmon can be many eV wide, and another zero could have counted. Its energy hasn't been tested against measurement."], "structure": {"cell": {"a": 2.723, "c": 16.267}, "sites": [["Nb", "1a", 0, 0, 0], ["Ni", "1d", 0.5, 0.5, 0.5], ["Ni", "2h", 0.5, 0.5, 0.1152], ["Ni", "2h", 0.5, 0.5, 0.3074], ["Zn", "2g", 0, 0, 0.2115], ["Zn", "2g", 0, 0, 0.4039]], "relaxed_in": "r²SCAN", "starting_structure": "a calculated one from the Alexandria database"}, "values": {"unscreened_plasma_energy_of_free_electrons_eV": 5.11, "least_unscreened_plasma_energy_over_polarisations_eV": 4.97, "polarisation_of_plasmon_and_onset": "none, as they are those of the mean ε", "lowest_plasmon_eV": 13.9, "interband_onset_eV": null, "reflectance_percent": {"450 nm": 48, "550 nm": 58, "633 nm": 63, "650 nm": 64}, "permittivity_at_633_nm": {"ε1": -8.5, "ε2": 18}, "interband_ε2": {"0.5 eV": 81, "0.75 eV": 52, "1 eV": 35, "1.25 eV": 27, "1.5 eV": 25, "2 eV": 17, "3 eV": 9.2, "5 eV": 9.2}, "plasmonic_quality_−ε1/ε2_at_633_nm": 0.49, "colour_CIELAB": {"L*": 81, "a*": 0, "b*": 10, "C*": 10}, "sunlight_absorbed_by_an_opaque_piece_percent": 36, "daylight_through_a_10_nm_film_percent": 29, "width_of_hyperbolic_range_eV": 0.0, "absorption_of_a_small_sphere_in_water_um2_per_um3": {"400 to 700 nm": 21, "700 to 1350 nm": 4.6}, "mean_interband_ε2_from_800_to_2500_nm": 40}, "ground_state": {"method": "r²SCAN", "program": "dft", "energy_above_hull_meV_per_atom": 22, "magnetic_order": "none"}, "notes_on_the_results": {"notes": ["The free electrons' plasma energy is 5.11 eV (5.0 across c and 5.4 along c). The mean ε₁ first rises through zero at 3.14 eV, but with an ε₂ of 8.9 that is too damped to count as a plasmon. The lowest zero that is sharp, or has little loss, is the plasmon at 13.90 eV.", "Up to 8 eV, the mean ε₂ of the transitions between bands has a local peak of 15 at 4.0 eV. It is already over 1 at 0.3 eV, the lowest energy that is looked at, so no onset is given. A clear window, in which it stays under 1 just above the plasmon, is looked for only where the plasmon lies under 5 eV.", "At 633 nm, depending on the polarisation, it reflects 61% across c and 67% along c, a contrast of 6 points.", "Between 0.5 and 5 eV, a small sphere of it in water absorbs with its most prominent peak at 3.15 eV, where its cross-section for each volume is 33 μm² per μm³ and ε is −1.3 + 8.5i for the polarisation that absorbs most. By 5 eV that cross-section has risen further, to 58. The sphere's plasmon needs ε₁ near −3.5 and a small ε₂.", "From 3.07 eV to 3.31 eV, ε₁ is negative for one polarisation and positive for another, and that is the widest of several such stretches. But to count as hyperbolic it has to be larger in size than ε₂ in both, and no such range is 0.05 eV wide. Within that stretch it comes nearest at 3.20 eV, where ε is 1.2 + 9.0i across c and −1.1 + 8.2i along c."]}, "run_times": {"this_property": ["r²SCAN single point with independent-particle optics (10 atoms, 484 k-points, 242-point k-mesh for the optics, 148 bands, k·p interpolation between the k-points): 1.8 min on 4 vCPUs (AMD EPYC)."]}}